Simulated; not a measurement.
{"formula": "VI2", "space_group": "P-3m1", "property": "magnetocrystalline anisotropy and orbital moments", "method": {"name": "r²SCAN with spin–orbit coupling, in the projected form, by second variation", "program": "dft", "known_error": "On insulators with first-row d³ or high-spin d⁵ ions in our tests, it missed the measured anisotropy by up to 0.35 meV per magnetic atom. On eight of those in the DFT code, second variation missed by up to 0.13 meV, which was half of that crystal's measured value, and gave the wrong sign for one with a tiny anisotropy. r²SCAN has no unique form for spins that can tilt. On 60 random magnets with small cells, in the DFT code but with older PAW data and coarser k-meshes, the spin–orbit part in its multicollinear form, which we trust less, differed from the projected form's by a median of 21%, and had the other sign for 6. In the projected form, second variation came within 10% of self-consistent runs for 56 of the 58 of those that had both."}, "notes": ["These values belong to the calculated collinear order, which may well not be the real one, and another order would have others.", "The anisotropy is for 0 K, and includes the dipolar energy. We haven't tested the orbital moments against measurements.", "The remaining notes are on the crystal's structure and ground state.", "In our tests on five chlorides and bromides, the gap in r²SCAN with a U was up to 1.5 eV too narrow.", "r²SCAN+U+rVV10 can choose the wrong magnetic order, or give one to a crystal that really has none."], "caution": "The crystal's structure or ground state is in some doubt; see the notes after the results.", "values": {"anisotropy_constant_MJ_per_m3": 0.019, "anisotropy_energy_meV_per_magnetic_atom": 0.012, "easy_axis": "[0.50 1 −0.71]", "hard_axis": "[0.50 1 0.39]", "direction_is_clear_of_the_known_error": false, "orbital_moments_μB": {"spins along [0.50 1 −0.71]": {"V": 0.019, "I": 0.007}, "spins along a": {"V": 0.017, "I": 0.006}}}, "structure": {"cell": {"a": 4.085, "c": 6.762}, "sites": [["V", "1a", 0, 0, 0], ["I", "2d", "1/3", "2/3", 0.2397]], "relaxed_in": "r²SCAN+U+rVV10 (U = 1 eV on V)", "starting_structure": "a calculated one from the Materials Project"}, "ground_state": {"method": "r²SCAN+U+rVV10", "program": "dft", "energy_above_hull_meV_per_atom": 0, "magnetic_order": "antiferromagnetic", "kind_of_order_is_decided_in_this_method": false}, "notes_on_the_results": {"notes": ["In the calculated order, spins are opposed in 1/3 of the V–V pairs at 4.08 Å. The real crystal's pattern can be another.", "Spin–orbit coupling is added to the collinear state by second variation. In r²SCAN the spin moments within atomic spheres are V ±2.67, I 0.00 μB. This calculation leaves out the U, so its moments and gap differ from the ground state's. Without spin–orbit coupling, and on a rough k-mesh, the gap is about 2.2 eV.", "The easiest direction comes out as [0.50 1 −0.71]. Spins along a cost 0.0116 meV per magnetic atom more, and along [0.50 1 0.39], the hardest, 0.2148. The barrier between the first two is K = 0.0191 MJ/m³, to within about 0.0001 from the k-points and their smearing. K is less than semilocal functionals usually miss by in an insulator, so which direction is easier isn't settled. The order has less symmetry than the crystal, and this is for the domain whose spins are reversed by the shortest step along [110] and kept by that along a.", "In meV per magnetic atom, the energy along a less that along [0.50 1 −0.71] is made of +0.0361 from spin–orbit coupling in second variation and −0.0245 from the dipolar fields between the atoms (without a sample's shape). Half the change in each element's spin–orbit energy is V +0.0031, I +0.0320. That splits what two elements cause together equally between them, and would add up to the first part if second order were exact.", "Orbital moments are means over a site's atoms, projected on orthogonalised (Löwdin) atomic orbitals, in second variation, and positive where parallel to the atom's spin.", "The dipolar part is summed over the spin density of the run without spin–orbit coupling. It leaves out each atom's field on itself, taking an atom to be all the points that lie nearest to it. With touching spheres as the atoms, it would be −0.0241 meV per magnetic atom, in place of −0.0245.", "In its projected form, r²SCAN sees the spin density only along the direction that is being tested, so a tilt of the spins away from that direction has no exchange field.", "The finest k-mesh has 240 points, with a smearing of 0.05 eV. The directions are compared by their free energies at that smearing. The PAW data and the cutoff, of 429 eV, are the defaults of the DFT code.", "The remaining notes are on the crystal's structure and ground state.", "In its magnetic order, a distortion strains the crystal by up to 0.5% and shifts atoms by up to 0.02 Å, which is averaged out in the structure that is given."]}, "run_times": {"this_property": ["r²SCAN single point (12 atoms, 30 k-points, spin-polarised): 21 s on 4 vCPUs (Intel Xeon).", "NumPy and SciPy, dipolar sum over the spin density: 9 s on 4 vCPUs (Intel Xeon).", "r²SCAN single point with force-theorem magnetic anisotropy, continued from the converged state, 2 runs (12 atoms, 30 k-points, spin-polarised): 97 s and 4.8 min (240-point k-mesh for the non-self-consistent bands) on 4 vCPUs (Intel Xeon).", "Together these used 28 vCPU-minutes."]}}